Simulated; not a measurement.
{"formula": "BiCu3Cr4O12", "space_group": "Im-3", "property": "refractive index and optical absorption", "method": {"name": "r²SCAN+U by independent particles, moved to HSE06's gap, without excitons, local fields, phonons or spin–orbit coupling", "program": "dft", "known_error": "We have no test on magnets, and in our tests on 54 other crystals with direct gaps over 1.2 eV, it missed the refractive index measured below the gap by 3% on average."}, "notes": ["The onsets share the error of HSE06's gap. In our tests on 44 magnetic insulators of 3d metals, HSE06 missed the measured gap, mostly an edge of absorption, by 0.7 eV on average, and was usually too wide.", "The remaining notes are on the crystal's structure and ground state.", "r²SCAN binds monovalent Cu in oxides too weakly against divalent Cu and the metal, by about 0.1 eV for each Cu atom in our test against measurement. So it makes Cu₂O unstable against CuO and Cu, though the real one is stable.", "In our tests on oxides, the gap in r²SCAN with a U missed measured ones by 0.5 eV on average, and was about as often too wide as too narrow.", "r²SCAN+U can choose the wrong magnetic order, or give one to a crystal that really has none."], "caution": "Some of these results are doubtful; see the notes after them.", "structure": {"cell": {"a": 7.304}, "sites": [["Bi", "2a", 0, 0, 0], ["Cu", "6b", 0, 0.5, 0.5], ["Cr", "8c", 0.25, 0.25, 0.25], ["O", "24g", 0, 0.1725, 0.3105]], "relaxed_in": "r²SCAN+U (U = 1 eV on Cr)", "starting_structure": "a calculated one from the Alexandria database"}, "values": {"refractive_index_at_long_wavelengths": 3.1, "electronic_permittivity": 9.63, "refractive_index_at_589_nm": 3.64, "abbe_number": null, "onset_of_direct_absorption_at_1_per_μm_eV": 1.76, "onset_above_band_gap_eV": 0.17, "onset_of_direct_absorption_at_10_per_μm_eV": 1.81, "direct_absorption_at_589_nm_per_μm": 39, "efficiency_of_an_ideal_solar_cell_0.5_μm_thick_by_direct_absorption_percent": 26.0}, "ground_state": {"method": "r²SCAN+U", "program": "dft", "energy_above_hull_meV_per_atom": 1, "magnetic_order": "antiferromagnetic"}, "notes_on_the_results": {"notes": ["Every transition is moved up by 0.96 eV, which makes the least direct gap 1.59 eV, as in HSE06. That is also its band gap.", "The transition across r²SCAN+U's least direct gap is weak: its Kane energy 2|p|²/m is 0.02 eV, as a mean over polarisations. That is summed over the 3 transitions within about 0.03 eV of the lowest. The first transition at that point whose mean Kane energy is 1 eV or more lies 0.26 eV higher.", "Up to 9 eV, the mean ε₂, smoothed by 0.1 eV, has peaks of 14 at 2.0 eV, 5.3 at 3.7 eV and 7.5 at 8.0 eV.", "Light of 589 nm lies above the direct gap, so the index there is the real part of a complex one, which we haven't tested and which can change fast with the wavelength. The index doesn't rise from 656 nm to 486, where it is 4.66 and 2.22, so it has no Abbe number.", "Sunlight (AM1.5G) offers 25.9 mA/cm² above the band gap of 1.59 eV, of which a film 500 nm thick on a mirror, with no reflection at its front, absorbs 22.0. With only the radiative loss of a perfect absorber with that gap, a film's efficiency would be 26.0%. That is as uncertain as the absorption near the edge.", "The shift exceeds the gap that it corrects, so the strength of the absorption near the edge is uncertain. Where that absorption is strong, the index is uncertain too, even at long wavelengths. In a magnet one shift for all transitions is crude, and those within an ion's own shell, which colour many such crystals, are missing. If p, d or f levels of Bi form a band edge, spin–orbit coupling mixes them, which can brighten a weak or forbidden transition, though not one that parity forbids.", "The remaining notes are on the crystal's structure and ground state.", "The ground state's band edges weren't searched for again with spin–orbit coupling, so its gap with that may be too wide."]}, "run_times": {"this_property": ["HSE06 single point with band energies (40 atoms, 3×3×3 k-mesh, bands at 4 k-points, spin-polarised): 64 s on 32 vCPUs (AMD EPYC).", "r²SCAN+U single point with independent-particle optics (40 atoms, 5×5×5 k-mesh, 336 bands, k·p interpolation between the k-points, spin-polarised): 78 s on 16 vCPUs (AMD EPYC).", "r²SCAN+U single point with independent-particle optics (40 atoms, 5×5×5 k-mesh, 1 k-point for the optics, 88 empty bands, spin-polarised): 33 s on 16 vCPUs (AMD EPYC).", "Together these used 64 vCPU-minutes."]}}